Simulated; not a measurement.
{"formula": "MnFePd4Ga2", "space_group": "P4/mmm", "property": "relaxed structure and formation energy", "method": {"name": "r²SCAN", "program": "dft", "known_error": "On magnetic metals in our tests, it missed measured formation enthalpies by 0.08 eV per atom and volumes by 2% on average. Its competing phases and elements may have used any of our builds. Put on one zero, their energies agreed within 0.13 meV per atom in nine of ten, but about one magnetic run in fifty ended in another state."}, "notes": ["DFT took every step of the relaxation. No distortion of lower symmetry was looked for, except any that an order of spins or orbitals brings, so the crystal may be unstable against one.", "The hull is built from a list of measured and predicted phases of these elements, in the same method. Most of those were relaxed by a learned potential and then loosely by DFT, which in a few left the potential's cell as it was.", "In our tests the cohesive energies of 22 transition metals missed by 0.4 eV per atom on average, and a compound carries its elements' errors in proportion.", "The states at the Fermi level are averaged over about 0.1 eV.", "A label such as Ga1 counts that element's sites, in the structure's order.", "Our list of phases has no other structure of this formula, so none was compared.", "r²SCAN puts the magnetic metals Cr, Fe and Co too low in energy beside many of their compounds, so one that has been made can seem unstable, most of all where that element is among its competing phases. In our tests, the formation energies of CoSb, Co₂P, Zr₂Co, HfCo₂, FeGe, FeSi and Cr₃Si lay about 0.1 to 0.2 eV per atom above measured ones, but those of Pt's alloys with Cr or Fe (CrPt₃, FePt, FePt₃ and Fe₃Pt) lay about as far below.", "r²SCAN can give a metal moments that are too large, or that the real one lacks, and can choose the wrong order."], "caution": "Some of these results are doubtful; see the notes after them.", "structure": {"cell": {"a": 4.394, "c": 5.963}, "sites": [["Mn", "1a", 0, 0, 0], ["Fe", "1d", 0.5, 0.5, 0.5], ["Pd", "4i", 0, 0.5, 0.2569], ["Ga", "1b", 0, 0, 0.5], ["Ga", "1c", 0.5, 0.5, 0]], "relaxed_in": "r²SCAN", "before_relaxation": {"source": "a calculated one from the Open Quantum Materials Database", "space_group": "P4/mmm", "cell": {"a": 4.366, "c": 6.167}, "sites": [["Mn", "1a", 0, 0, 0], ["Fe", "1d", 0.5, 0.5, 0.5], ["Pd", "4i", 0, 0.5, 0.2558], ["Ga", "1b", 0, 0, 0.5], ["Ga", "1c", 0.5, 0.5, 0]]}}, "values": {"formation_energy_eV_per_atom": -0.482, "energy_above_hull_meV_per_atom": 59, "cohesive_energy_eV_per_atom": 4.23, "band_gap_eV": 0.0, "states_at_fermi_level_per_eV_per_atom": 0.41, "unenhanced_sommerfeld_coefficient_mJ_per_K2_per_mol_of_atoms": 0.97, "density_g_per_cm3": 9.75, "volume_Å3_per_atom": 14.39, "magnetic_order": "ferromagnetic", "kind_of_order_is_decided_in_this_method": true, "net_moment_μB_per_formula_unit": 7.9, "dimensions_of_bonding": 3, "is_polar": false, "nearest_neighbours_Å": {"Fe–Pd": 2.63, "Pd–Ga": 2.63, "Mn–Pd": 2.68}, "neighbours": {"Mn": "8 Pd at 2.68 Å and 6 Ga (2 at 2.98 and 4 at 3.11 Å)", "Fe": "8 Pd at 2.63 Å and 2 Ga at 2.98 Å", "Pd": "2 Fe at 2.63 Å, 4 Ga (2 at 2.63 and 2 at 2.68 Å), 2 Mn at 2.68 Å and 6 Pd (1 at 2.90, 1 at 3.06 and 4 at 3.11 Å)", "Ga1": "8 Pd at 2.63 Å and 2 Mn at 2.98 Å", "Ga2": "8 Pd at 2.68 Å, 2 Fe at 2.98 Å and 4 Mn at 3.11 Å"}, "lowest_mixture_of_other_formulas": [{"formula": "Pd2Ga", "space_group": "Pnma", "share_of_atoms": 0.375, "formation_energy_eV_per_atom": -0.645, "structure_is_from": "the Materials Project"}, {"formula": "PdGa", "space_group": "P2_13", "share_of_atoms": 0.25, "formation_energy_eV_per_atom": -0.656, "structure_is_from": "the Materials Project"}, {"formula": "MnPd", "space_group": "P4/mmm", "share_of_atoms": 0.25, "formation_energy_eV_per_atom": -0.544, "structure_is_from": "the Materials Project"}, {"formula": "Fe", "share_of_atoms": 0.125}], "energy_above_that_mixture_meV_per_atom": 59}, "notes_on_the_results": {"notes": ["Started from a learned potential's guess instead, DFT relaxes the crystal into another form, which isn't clearly lower.", "The formation energy is relative to antiferromagnetic δ-Mn (lower in r²SCAN than its usual form), ferromagnetic bcc Fe, fcc Pd (ferromagnetic in r²SCAN, unlike the real metal; the moments lower that metal by about 10 meV per Pd atom) and α-Ga."]}, "run_times": {"relaxation_and_ground_state": ["The learned potential PET-OMat, first guess at the structure, which DFT may not use (8 atoms): 11 s on 4 vCPUs (AMD EPYC).", "r²SCAN single point, 2 runs (8 atoms, spin-polarised): 20 s (384 k-points, light settings) and 32 s (72 k-points) on 4 vCPUs.", "r²SCAN single point (32 atoms, 100 k-points, spin-polarised, light settings): 1.7 min on 16 vCPUs (Intel Xeon).", "r²SCAN relaxation, 9 runs (spin-polarised): from 27 s (8 atoms, 384 k-points, 4 steps) to 1.7 min (16 atoms, 180 k-points, 11 steps) on 16 vCPUs (Intel Xeon), summing to 8.4 min.", "r²SCAN relaxation (8 atoms, 108 k-points, spin-polarised, 4 steps): 23 s on 4 vCPUs (Intel Xeon).", "r²SCAN single point, 19 runs (spin-polarised): from 12 s (8 atoms, 384 k-points, light settings) to 58 s (8 atoms, 720 k-points) on 4 vCPUs, summing to 11 min.", "r²SCAN single point, 14 runs (spin-polarised): from 10 s (16 atoms, 384 k-points) to 1.9 min (32 atoms, 216 k-points, light settings) on 16 vCPUs, summing to 9.2 min.", "r²SCAN single point with band energies (8 atoms, 768 k-points, bands at 193 k-points, spin-polarised): 27 s on 16 vCPUs (Intel Xeon).", "Together these used 6.1 vCPU-hours."]}}